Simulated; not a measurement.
{"formula": "Mn3Sn", "space_group": "P6_3/mmc", "property": "dilute substitutional solute", "of": {"solute": "Ir"}, "method": {"name": "r²SCAN supercell, relaxed in a fixed cell and corrected for its strain", "program": "dft", "known_error": "In pure non-magnetic metals, plain r²SCAN missed 22 measured heats of solution by 0.13 eV on average and up to 0.5, 32 changes of volume by 0.6 Å³ and up to 3.8, with transition metals' the worst, and 18 bindings with a vacancy by 0.07 eV and up to 0.2, and all three heats at saturation were 0.3 to 0.7 eV too high; no compound was checked; no magnet was checked in this functional."}, "notes": ["Those differ slightly, which adds to the error of any difference between the runs, and can by itself fail a check.", "One atom of Ir took the place of one of Sn or Mn in an antiferromagnetic supercell of 64 atoms that repeats every 10.9 Å, and the atoms were relaxed in the fixed cell. Each of six unlike sites was calculated.", "No site between the atoms was calculated. Each relaxation kept its starting symmetry, so a lower form with less would have been missed. Zero-point motion and the entropy of vibrations are left out.", "The values leave out spin–orbit coupling.", "The remaining notes are on the crystal's structure and ground state.", "A real form can lie above another if it is made at high pressure or temperature. DFT can also misrank two forms, as r²SCAN puts rutile above anatase, and hcp Co above bcc.", "r²SCAN can give a metal moments that are too large, or that the real one lacks, and can choose the wrong order.", "r²SCAN's large moments on Mn made several metals' volumes over 5% too large in our tests."], "caution": "The crystal's structure or ground state is in some doubt; see the notes after the results.", "structure": {"cell": {"a": 5.744, "c": 4.621}, "sites": [["Mn", "6h", 0.8381, 0.6762, 0.25], ["Sn", "2c", "1/3", "2/3", 0.25]], "relaxed_in": "r²SCAN", "starting_structure": "a measured one from the Crystallography Open Database"}, "values": {"replaces": "Sn", "heat_of_solution_from_its_element_eV": -1.13, "chemical_potential_of_the_replaced_atom_for_that_heat_from_its_element_eV": -0.16, "heat_of_solution_at_saturation_eV": 0.32, "change_of_volume_Å3_per_solute_atom": -7.4}, "ground_state": {"method": "r²SCAN", "program": "dft", "energy_above_hull_meV_per_atom": 17, "magnetic_order": "antiferromagnetic"}, "notes_on_the_results": {"notes": ["Its heat of solution on Sn is −1.13 eV, counted from fcc Ir (space group Fm-3m), so dissolving it gives off heat. That is for the growth of the host that favours the solute most, with a chemical potential, counted from the element at 0 K, of −0.16 eV for Sn, in equilibrium with elemental Mn. It would be −1.01 eV on Mn, −0.69 eV on Mn, −0.65 eV on Mn, −0.58 eV on Sn and −0.53 eV on Mn, in the growth that favours each. At saturation the heat on Sn is 0.32 eV, with chemical potentials, counted from the elements at 0 K, of −1.45 eV for Ir and −0.15 eV for Sn, in equilibrium with solid Mn₃Ir (structure by analogy). The higher that is, the less dissolves.", "Relaxing moves the nearest atoms: 12 Mn by 0.11 Å inwards on average. By the cell's stress and the host's bulk modulus, each atom of Ir would shrink the crystal by 7.4 Å³, or 45% of a mean atom's volume. The Ir has next to no moment.", "The remaining notes are on the crystal's structure and ground state.", "The crystal lies 17 meV per atom above another structure of this formula, one built by analogy with a form of Ni₃Sn, in space group Pm-3m.", "A non-collinear magnetic order, of which none was calculated, is likely to be lower.", "In its magnetic order, a distortion strains the crystal by up to 0.4% and shifts atoms by up to 0.04 Å, which is averaged out in the structure that is given."]}, "run_times": {"this_property": ["Choice of a supercell: 2 s on 16 vCPUs (Intel Xeon).", "r²SCAN single point, 19 runs (spin-polarised): from 64 s (64 atoms, 16 k-points) to 8.9 min (64 atoms, 189 k-points) on 16 vCPUs (AMD EPYC), summing to 60 min.", "r²SCAN relaxation in a fixed cell, 12 runs (64 atoms, 16 k-points, spin-polarised): from 97 s (4 steps) to 3.0 min (6 steps) on 16 vCPUs (AMD EPYC), summing to 25 min.", "r²SCAN single point, 2 runs (64 atoms, 16 k-points, spin-polarised): 5.7 to 5.8 min each on 16 vCPUs (AMD EPYC).", "Together these used 26 vCPU-hours.", "Its runs, timed or not, include those on the perfect crystal, but not any shared ones behind its elements' energies and its competing phases."]}}